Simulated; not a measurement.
{"formula": "Pd4AgAu3", "space_group": "P2/m", "property": "Bader charges", "method": {"name": "r²SCAN, with Bader's analysis of the density", "program": "our DFT code", "known_error": "In our tests on over 100 crystals, our DFT code's and VASP's mean charges of an element differed by 0.01 e in the median, and by about 0.3 e at most, in perchlorates, where our DFT code's match a calculation with all the electrons."}, "notes": ["A Bader charge is not an oxidation state: in a salt it's usually smaller, and in an alloy it also counts how the atoms share the space.", "Our own script averages the atoms' charges, and gives any maximum of the density on a bond between two like atoms of a non-metal or metalloid to those atoms.", "Electrons between the atoms, as in an electride, count as an atom's unless the density has a maximum there.", "The values leave out spin–orbit coupling."], "structure": {"cell": {"a": 5.671, "b": 2.838, "c": 8.499, "beta": 109.24}, "sites": [["Pd", "2m", 0.2567, 0, 0.498], ["Pd", "2n", 0.3789, 0.5, 0.253], ["Ag", "1a", 0, 0, 0], ["Au", "1d", 0.5, 0, 0], ["Au", "2n", 0.1188, 0.5, 0.7408]], "relaxed_in": "r²SCAN", "starting_structure": "a calculated one from the Alexandria database"}, "values": {"mean_charges_e": {"Pd": 0.01, "Ag": 0.23, "Au": -0.09}, "mean_basin_volumes_Å3": {"Pd": 15.4, "Ag": 15.2, "Au": 17.4}}, "ground_state": {"method": "r²SCAN", "program": "our DFT code", "energy_above_hull_meV_per_atom": 28, "magnetic_order": "none"}, "run_times": {"this_property": ["Our DFT code, r²SCAN single point with Bader charges (8 atoms, 648 k-points): 13 s on 16 vCPUs (AMD EPYC)."]}}